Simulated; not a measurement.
{"formula": "CrRhPt4", "space_group": "Fddd", "property": "orbital make-up of the electronic states", "method": {"name": "r²SCAN, with Löwdin's projections of the states", "program": "our DFT code", "known_error": "In our tests on 61 crystals, our DFT code and VASP agreed within 0.05 eV on a centre and 1 point on a share nine times in ten, but another choice of orbitals often changes a share by 10 to 60% of itself, and typically moves a centre by 0.1 eV, or by 0.3 for an early metal's d and 0.7 for a metal's p."}, "notes": ["Our DFT code projects the states on free atoms' orbitals, made orthogonal by Löwdin's method, and our own script averages over energy, so counts and shares are approximate.", "A shell's centre is the mean energy of the middle 80% of its filled states, over all its element's atoms, and its marks are the means around their 10% and 90% points. Its count includes its share of the bonds, so a formally empty shell has one too.", "Energies are from the Fermi level, and states are counted down to −12 eV, or −17 for Cr 3d. A shell may have gaps between its marks, so its centre is a mean and needn't be a level. Weight in a distant band can pull a mark far out, and the centre too.", "Densities of states are of both spins, and are converged to about 5%, except beside narrow peaks and in dips. Those at the Fermi level are averaged over about 0.1 eV, so beside a steep edge they take in its tail.", "The rest of the states lies in shells that aren't named, such as most elements' outer s, or in no orbital, as between the atoms. Most metals' empty p shells aren't projected on, so their neighbours' counts and shares take in part of that weight.", "These states are calculated without spin–orbit coupling, which would split Pt 5d.", "The remaining notes are on the crystal's structure and ground state.", "r²SCAN puts the magnetic metals Cr, Fe and Co too low in energy beside many of their compounds, so one that has been made can seem unstable, most of all where that element is among its competing phases.", "r²SCAN can give a metal moments that are too large, or that the real one lacks, and can choose the wrong order."], "caution": "The crystal's structure or ground state is in some doubt; see the notes after the results.", "structure": {"origin_choice": 2, "cell": {"a": 5.477, "b": 7.756, "c": 16.647}, "sites": [["Cr", "8a", 0.125, 0.125, 0.125], ["Rh", "8b", 0.125, 0.125, 0.625], ["Pt", "16g", 0.125, 0.125, 0.2943], ["Pt", "16g", 0.125, 0.125, 0.4582]], "relaxed_in": "r²SCAN", "starting_structure": "a calculated one from the Alexandria database"}, "values": {"filled_shells": {"Cr 3d": {"electrons_per_atom": 4.8, "centre_eV": -2.19, "lower_mark_eV": -5.2, "upper_mark_eV": -0.4}, "Rh 4d": {"electrons_per_atom": 8.2, "centre_eV": -2.83, "lower_mark_eV": -5.8, "upper_mark_eV": -0.5}, "Pt 5d": {"electrons_per_atom": 8.9, "centre_eV": -3.67, "lower_mark_eV": -6.1, "upper_mark_eV": -1.0}}, "states_at_the_fermi_level_per_eV_per_atom": 1.38, "mean_states_per_eV_per_atom_in_ranges_from_the_fermi_level": {"−1.5 to 0 eV": 1.15, "−0.3 to 0 eV": 1.24, "0 to 0.3 eV": 1.32, "0 to 1.5 eV": 0.65}, "shares_at_the_fermi_level_percent": {"Pt 5d": 54, "Rh 4d": 27, "Cr 3d": 14, "the rest": 5}, "states_at_the_fermi_level_per_eV_per_atom_of_its_element": {"Cr 3d": 1.18, "Rh 4d": 2.22, "Pt 5d": 1.12}}, "ground_state": {"method": "r²SCAN", "program": "our DFT code", "energy_above_hull_meV_per_atom": 25, "magnetic_order": "antiferromagnetic"}, "notes_on_the_results": {"notes": ["Within 1.5 eV of the Fermi level the density of states, per eV and atom and averaged over about 0.1 eV, is highest (1.39) at the lower end of that range. Within 1.5 eV of the Fermi level it is lowest (0.36) at +1.10 eV.", "The remaining notes are on the crystal's structure and ground state.", "In its magnetic order, a distortion shifts atoms by up to 0.01 Å, which is averaged out in the structure that is given."]}, "run_times": {"this_property": ["Our DFT code, r²SCAN single point with density of states (24 atoms, 175 k-points, 936-point k-mesh for the density of states, spin-polarised): 2.6 min on 16 vCPUs (AMD EPYC)."]}}